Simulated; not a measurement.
{"formula": "C14H10N2O9Zn", "space_group": "C2/c", "property": "effective masses", "method": {"name": "r²SCAN+rVV10 without spin–orbit coupling or phonons, as the bare bands' conductivity masses, averaged over each edge's carriers at 300 K", "program": "The DFT code and BoltzTraP2 26.3.1"}, "notes": ["A carrier's mass is the harmonic mean over directions.", "The distance to the next band is the least at one k-point, among the states within 0.1 eV of the edge.", "A density-of-states mass gives the effective density of states at 300 K, and can lie under the conductivity mass where a band isn't parabolic.", "Values are capped at 50 mₑ. A heavier mass is only rough, and the interpolation's noise can make it far too light.", "Coordinates of k are in the reciprocal axes of the conventional cell.", "The remaining notes are on the crystal's structure and ground state.", "In a crystal of molecules, the gap in r²SCAN+rVV10 was typically 35 to 45% narrower than by G₀W₀ in our tests."], "values": {"electron_mass_mₑ": 4.4, "electron_masses_by_direction_mₑ": {"at 19° from a": 2.0, "at 19° from the normal to the ab plane": 7.6, "along b": 19}, "electron_density_of_states_mass_mₑ": 5.1, "effective_density_of_conduction_states_at_300_K_per_cm3": 2.9e+20, "conduction_bottom_at": "Γ", "distance_to_the_next_conduction_band_eV": 0.0, "hole_mass_mₑ": 22, "hole_masses_by_direction_mₑ": {"at 2° from c": 10, "at 2° from the normal to the bc plane": 39, "along b": "over 50"}, "hole_density_of_states_mass_mₑ": 17, "effective_density_of_valence_states_at_300_K_per_cm3": 1.7e+21, "valence_top_at": "near k = (0, 0.26, 0)", "distance_to_the_next_valence_band_eV": 0.0}, "structure": {"cell": {"a": 17.948, "b": 6.897, "c": 12.433, "beta": 112.9}, "sites": [["N", "8f", 0.099, 0.1941, 0.3545], ["H", "8f", 0.0059, 0.2989, 0.6876], ["H", "8f", 0.0961, 0.3827, 0.0656], ["H", "8f", 0.1611, 0.0213, 0.6268], ["H", "8f", 0.16, 0.188, 0.2445], ["H", "8f", 0.2213, 0.4187, 0.9202], ["Zn", "4e", 0, 0.3423, 0.25], ["C", "8f", 0.0288, 0.2203, 0.4858], ["C", "8f", 0.0994, 0.1489, 0.4599], ["C", "8f", 0.1626, 0.049, 0.5423], ["C", "8f", 0.1615, 0.1427, 0.3286], ["C", "8f", 0.2027, 0.4992, 0.1257], ["C", "8f", 0.2275, 0.0419, 0.4071], ["C", "8f", 0.2277, -0.0065, 0.5157], ["O", "4e", 0, 0.6231, 0.25], ["O", "8f", 0.0275, 0.184, 0.5823], ["O", "8f", 0.0244, 0.317, 0.0967], ["O", "8f", 0.1427, 0.4133, 0.0409], ["O", "8f", 0.2021, 0.4573, 0.7204]], "relaxed_in": "r²SCAN+rVV10", "starting_structure": "a measured one from the Crystallography Open Database"}, "ground_state": {"method": "r²SCAN+rVV10", "program": "dft", "energy_above_hull_meV_per_atom": 180, "magnetic_order": "none"}, "notes_on_the_results": {"notes": ["The valence band comes within 0.02 eV of its top at Γ too.", "Holes, whose edge lies at a point near k = (0, 0.26, 0): 10.2 mₑ at 2° from c, 38.9 at 2° from the normal to the bc plane and 85 along b, with a harmonic mean of 22.2. Their band comes within 0.02 eV of that edge at Γ, where the gap counts as direct. Their density-of-states mass, with all bands and valleys, is 16.7 mₑ. At the edge's own wavevector, the next band lies 0.09 eV lower. Among the states within 0.1 eV of the edge, that vertical distance falls to zero.", "The remaining notes are on the crystal's structure and ground state.", "Its volume ends 6% smaller than in the measured structure from which it began. The calculation leaves out thermal and zero-point expansion."], "on_the_method": {"known_error": "We have no test on crystals of molecules or on bands as narrow as its electrons' and holes', whose masses depend strongly on the functional, and whose real carriers often hop as small polarons."}}, "run_times": {"this_property": ["r²SCAN+rVV10 single point with band energies, 7 runs (72 atoms, 16 k-points): from 12 s (bands at 1 k-point) to 5.1 min (bands at 320 k-points) on 16 vCPUs (Intel Xeon), summing to 9.8 min.", "BoltzTraP2, band interpolation and Boltzmann transport (72 atoms, 12 bands, 445 irreducible k-points): 11 s on 4 vCPUs (AMD EPYC).", "Together these used 2.6 vCPU-hours."]}}